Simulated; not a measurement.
{"formula": "TlTaS3", "space_group": "Pnma", "property": "point defect", "of": {"defect": "Tl on S's site", "site": ["S", "4c", 0.3082, 0.25, 0.5]}, "method": {"name": "r²SCAN supercell at one k-point, searched from several starting structures in PBEsol, corrected for its size, and set against HSE06's band edges", "program": "VASP 6.6.1, with our DFT code for the band edges and the permittivity, and pydefect 0.10.1 for the correction"}, "caution": "Some of these results are doubtful; see the notes after them.", "structure": {"cell": {"a": 9.34, "b": 3.519, "c": 14.456}, "sites": [["Tl", "4c", 0.0253, 0.25, 0.1726], ["Ta", "4c", 0.3389, 0.25, 0.9305], ["S", "4c", 0.2461, 0.25, 0.7875], ["S", "4c", 0.3082, 0.25, 0.5], ["S", "4c", 0.479, 0.25, 0.0982]], "relaxed_in": "r²SCAN", "starting_structure": "a measured one from the Crystallography Open Database"}, "values": {"host_band_gap_eV": 1.09, "stable_charges": [3, 2, 1], "further_charges_may_be_stable": true, "transition_levels": [{"charges": "+3/+2", "above_valence_band_eV": 0.64, "below_conduction_band_eV": 0.46}, {"charges": "+2/+1", "above_valence_band_eV": null, "below_conduction_band_eV": null}], "formation_energy_with_fermi_level_at_valence_band_top_eV": {"+3": -0.6, "+2": 0.03, "+1": null}, "formation_energy_with_fermi_level_in_mid_gap_eV": null, "growth_for_these_energies": {"favours_the_defect": "most", "chemical_potentials_from_elements_at_0_K_eV": {"Tl": -0.69, "S": -0.39}, "in_equilibrium_with": ["solid TlTa₃S₆ (structure by analogy)", "solid Tl₃TaS₄ (structure by analogy)"]}, "opposite_growth": {"chemical_potentials_from_elements_at_0_K_eV": {"Tl": -1.02, "S": 0.0}, "in_equilibrium_with": ["solid TaS₃", "solid TlTaS₅ (structure by analogy)"], "adds_to_formation_energy_eV": 0.71}, "unpaired_electrons": {"+3": 0, "+2": 1}, "capture_of_a_carrier": {"charge_before": 2, "captures": "hole", "zero_phonon_line_eV": 0.64, "relaxation_energy_eV": 0.41, "mean_phonon_energy_meV": 23, "huang_rhys_factor": 18.1, "classical_barrier_to_nonradiative_capture_eV": 0.03, "emission_peak_if_radiative_eV": null, "emission_width_at_300_K_eV": null}}, "ground_state": {"method": "r²SCAN", "program": "our DFT code", "energy_above_hull_meV_per_atom": 0, "magnetic_order": "none"}, "notes_on_the_results": {"notes": ["Charges from +3 to −3 were calculated, in a supercell of 60 atoms whose images lie 10.0 Å apart. There, at one mean-value k-point, away from Γ, VASP relaxed 22 defect structures with PBEsol, and then, with r²SCAN, the best at each charge that the defect held. A relaxation stops, often at its first step in the second functional, once it is predicted to gain under 4 meV more in the first or 8 meV in the second, and that gain is counted. One that runs out of steps may have up to 50 meV left. The size correction (after Kumagai and Oba) uses a static permittivity of 20 to over 200 by axis. Of three sites it is on the one that is lowest at a charge of −3, by 0.04 and 0.13 eV in PBEsol. Its other charges were started only there, and on another site its levels may differ.", "Aligned by the mean electrostatic potential, HSE06's valence-band top lies 0.21 eV below r²SCAN's, and its conduction-band bottom 0.16 eV above r²SCAN's, whose gap is 0.73 eV with the supercell's settings. These values leave out spin–orbit coupling, which hardly changes the ground state's gap. Unless it is said below, a deep level stays put while those edges move, so its depth changes by that edge's shift.", "The level (+2/+1) isn't given: a further electron may well be held like the one before it, but this method can't show how deeply. It isn't known whether the defect can turn negative.", "At a charge of +2, with one unpaired electron and 92% of the atoms' spin on three Ta, it has 3 Tl at 3.21 to 3.69 Å, 6 S at 3.23 to 3.68 Å and 2 Ta at 3.36 Å, where S had 2 Ta at 2.45 Å, 3 Tl at 3.22 to 3.43 Å and 2 S at 3.52 Å, and lies 0.8 Å off the site, and one Tl atom has moved 0.7 Å away from the defect's site. At a charge of +3, it has 6 S at 3.18 to 3.66 Å, 3 Tl at 3.22 to 3.65 Å and 2 Ta at 3.43 Å, where S had 2 Ta at 2.45 Å, 3 Tl at 3.22 to 3.43 Å and 2 S at 3.52 Å, and lies 0.8 Å off the site, and one Tl atom has moved 0.7 Å away from the defect's site.", "At a charge of +2 the defect can capture a hole from the valence-band top, which frees 0.64 eV. The atoms then move, by 4.8 amu^½ Å in mass-weighted distance, and give 0.41 eV to phonons, so the emission peaks at 0.23 eV. Of that relaxation, 0.17 eV is the correction for the cell's size, mostly for the ions' polarisation beyond it. The motion and its forces are only those within the cell. By the forces that set off that motion, the phonons' mean energy is 23 meV, and so the Huang–Rhys factor is 18. That makes the band 0.23 eV wide at half its height in the cold, and 0.35 eV at 300 K. The two states' parabolas cross 0.03 eV up, which is the classical barrier to capture without light. Any error in HSE06's gap passes into these energies. Stiff modes rule the phonons' mean energy, so the Huang–Rhys factor is a lower bound. By these energies so much of what the capture frees goes to phonons that it would hardly give light, so its peak and width are only for information. In our tests in GaN, this method's emission peaks were 0.15 to 0.9 eV too low.", "Not every starting structure settled in the search for a distortion that traps an electron at a charge of +1, so a lower state at a charge of 0 may have been missed.", "These further numbers aren't settled. By r²SCAN's own states, at +3, +2, +1, 0 and −1, (+1/0) lies 0.12 eV inside the conduction band, and (+2/+1) lies 0.19 eV inside the conduction band. A carrier in a wide orbital is counted from its band edge there, and moves with it from r²SCAN to HSE06. The energy of so spread an electron depends on the cell. At its one k-point, the perfect crystal's lowest empty level lies 0.35 eV above the conduction-band bottom.", "A separate search, for the crystal's doping limits, found this defect lower, with a formation energy at the valence-band top of −2.01 eV at a charge of +3, though perhaps on another site. So a stable charge or a level may be missing or wrong here. Whether a charge more negative than +1 is stable isn't known, since that turns on an energy that this method can't give.", "These numbers aren't settled, and are only for information. With the Fermi level at the valence-band top, the formation energy came out at 1.11 eV or less at a charge of +1, 2.20 eV or less at 0 and 4.11 eV at −1. A bound isn't a run's energy, but that of the next charge with a weakly bound carrier added. In mid-gap the formation energy came out at 1.04 eV.", "With the Fermi level less than 0.20 eV above the valence-band top its energy is below zero, so it would form until it had pushed the Fermi level back. The supercell's shape and volume were held, and the strain around this Tl reaches its images, so the formation energies may be too high or too low.", "No charge more positive than +3 was calculated, though it may reach one, so a level may be missing, and the formation energy too high. Only the nearest neighbours are listed, so longer bonds may be left out.", "The remaining notes are on the crystal's structure and ground state.", "Without spin–orbit coupling, a narrow gap in r²SCAN of a compound of Sb, Te, Hg or Tl can be too wide as well as too narrow."], "on_the_method": {"known_error": "This sort of defect wasn't checked systematically, but donors' levels deeper than 0.1 eV were 0.4 eV from measured ones on average, and anion vacancies' 0.6 eV; formation energies were 0.5 eV off for Schottky and Frenkel pairs, nearly all in halides, and a like calculation of neutral oxygen vacancies was 0.8 eV off."}}, "run_times": {"this_property": ["Our DFT code, r²SCAN single point (20 atoms, 20 k-points): 9 s on 4 vCPUs (AMD EPYC).", "Our DFT code, r²SCAN single point (20 atoms, 84 k-points): 19 s on 4 vCPUs (AMD EPYC).", "Our DFT code, HSE06 single point with band energies (20 atoms, 32 k-points, bands at 3 k-points): 2.1 min on 32 vCPUs (AMD EPYC).", "Our DFT code, HSE06 single point (20 atoms, 32 k-points): 93 s on 32 vCPUs (AMD EPYC).", "Our DFT code, r²SCAN single point with band energies (20 atoms, 48 k-points, bands at 4 k-points): 17 s on 4 vCPUs (AMD EPYC).", "Our DFT code, r²SCAN DFPT Γ-point phonons, permittivity and Born charges with their ground state (20 atoms, 84 k-points, 384-point k-mesh for the density and further k-points of its own for the field's response): 4.6 min on 16 vCPUs (AMD EPYC).", "Our DFT code, r²SCAN DFPT Γ-point phonons with their ground state (20 atoms, 330 k-points): 4.2 min on 16 vCPUs (AMD EPYC).", "pydefect, finite-size charge corrections, 25 runs: 3 to 4 s each on 4 vCPUs (AMD EPYC), summing to 88 s.", "Its runs, timed or not, include those on the perfect crystal, and any on an element, but not those behind its hull of competing phases."]}}